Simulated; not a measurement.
{"formula": "Mg2Pd3Au3", "space_group": "Pmmm", "property": "Mössbauer parameters", "of": {"nucleus": "197Au"}, "method": {"name": "r²SCAN", "program": "dft", "known_error": "Those of linear gold(I) were 11 to 38% too small, and those of square-planar gold(III) up to 1.9 mm/s off, most of all where the measured one is near zero."}, "notes": ["Spin–orbit coupling is left out, which can move the gradients at and beside Au. In our tests it moved some heavy elements' by next to nothing, and Bi's in Bi₂Se₃ by over half."], "values": {"sites": {"Au1": {"isomer_shift_mm_per_s": null, "quadrupole_splitting_mm_per_s": -1.49, "Vzz_1e21_V_per_m2": -12.8, "asymmetry": 0.77, "Vzz_axis": "along b"}, "Au2": {"isomer_shift_mm_per_s": null, "quadrupole_splitting_mm_per_s": -1.29, "Vzz_1e21_V_per_m2": -12.1, "asymmetry": 0.06, "Vzz_axis": "along a"}, "Au3": {"isomer_shift_mm_per_s": null, "quadrupole_splitting_mm_per_s": -1.29, "Vzz_1e21_V_per_m2": -11.2, "asymmetry": 0.76, "Vzz_axis": "along a"}}}, "structure": {"cell": {"a": 3.914, "b": 4.032, "c": 8.145}, "sites": [["Mg", "2q", 0, 0, 0.2408], ["Pd", "1b", 0.5, 0, 0], ["Pd", "2t", 0.5, 0.5, 0.2489], ["Au", "1d", 0.5, 0, 0.5], ["Au", "1e", 0, 0.5, 0], ["Au", "1g", 0, 0.5, 0.5]], "relaxed_in": "r²SCAN", "starting_structure": "a calculated one from the Alexandria database"}, "ground_state": {"method": "r²SCAN", "program": "dft", "energy_above_hull_meV_per_atom": 0, "magnetic_order": "none"}, "notes_on_the_results": {"notes": ["The parameters are for atoms at rest. Velocities are for the γ ray of 77.3 keV. The splitting has the sign of eQVzz, for the ground level's tabulated quadrupole moment Q of +547 mb (Stone, IAEA, INDC(NDS)-0833, 2021). A site's number counts its element's sites in the structure's order.", "At Au1 the isomer shift comes out as +1.67 mm/s.", "At Au2 the isomer shift comes out as +2.37 mm/s.", "At Au3 the isomer shift comes out as +1.64 mm/s.", "By Löwdin's projections in the DFT code, Au1's d orbitals hold 9.77 electrons, and dxy + dx²−y² − (dxz + dyz)/2 − dz² is +0.02, with z along the axis of Vzz; Au2's d orbitals hold 9.77 electrons, and dxy + dx²−y² − (dxz + dyz)/2 − dz² is +0.02, with z along the axis of Vzz; Au3's d orbitals hold 9.77 electrons, and dxy + dx²−y² − (dxz + dyz)/2 − dz² is +0.02, with z along the axis of Vzz. These counts move charge from anions to cations, so they compare only between sites with like neighbours, and to about 0.03 electron. A positive imbalance makes Vzz more positive, but uneven p orbitals, which aren't counted, often outweigh it.", "The isomer shift is against a source in Pt, from the density at the nucleus by a straight line that is fitted to the measured shifts of 12 sites. It misses those by nearly a fifth of their range, so the shift isn't given as a value."]}, "run_times": {"this_property": ["r²SCAN single point with electric field gradients (8 atoms, 2,940 k-points): 3.4 min on 4 vCPUs (Intel Xeon).", "r²SCAN single point with electric field gradients on a coarser k-mesh as a check (8 atoms, 1,440 k-points): 42 s on 4 vCPUs (Intel Xeon).", "r²SCAN single point (8 atoms, 648 k-points): 36 s on 4 vCPUs (AMD EPYC).", "Together these used 19 vCPU-minutes."]}}